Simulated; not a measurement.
{"formula": "In2GaF8", "space_group": "C2/m", "property": "phonon spectrum", "method": {"name": "harmonic phonons by finite displacements in r²SCAN", "program": "Our DFT code for the forces and phonopy 4.13 for the dynamical matrices, with our own scripts for the force constants, their interpolation and the sums", "known_error": "In our tests of r²SCAN, 11 of 136 crystals with a measured structure had an imaginary mode, and in 7 crystals whose lowest mode was at 20i to 73i cm⁻¹, VASP's lay within 9 cm⁻¹ of it. Those tests had phonopy's usual interpolation, and not this one, which hasn't been tested against measurement. It's least sure for the softest sound waves, which it can make too stiff or too soft, above all in layers, chains or molecules."}, "notes": ["The force constants are from frozen waves at 6 distinct wavevectors, on a superlattice that is at least 9 Å across.", "The electrons are smeared by 0.15 eV, which weakens any anomaly that comes from the Fermi surface.", "The zone's boundary is listed only where a wave doubles the cell.", "In a metal an imaginary mode can depend on the functional: in our test on a compound without moments, one of about 70i cm⁻¹ in r²SCAN was a real 75 in PBEsol.", "The k-points can move a metal's low modes far: in our tests a denser mesh raised one by half in one metal, and made a large imaginary one real in another.", "A negative frequency is an imaginary one.", "Wavevectors q are in the reciprocal axes of the conventional cell."], "caution": "Some of these results are doubtful; see the notes after them.", "values": {"has_imaginary_modes": true, "most_imaginary_frequency_cm-1": -162, "most_imaginary_at": "q = (1, 0, 1/2)", "highest_frequency_cm-1": 565, "optical_frequencies_at_gamma_cm-1": [-68, 88, 111, 117, 119, 134, 139, 154, 154, 159, 181, 213, 225, 229, 241, 244, 245, 246, 259, 266, 278, 293, 298, 346, 379, 390, 401, 412, 556, 564], "frequencies_at_zone_boundary_cm-1": {"q = (1, 0, 1/2)": [-162, -115, 43, 48, 70, 87, 101, 133, 143, 146, 148, 153, 168, 186, 191, 203, 208, 218, 218, 230, 256, 266, 270, 280, 305, 320, 349, 380, 389, 390, 410, 550, 556], "q = (1/2, 1/2, 1/2)": [-118, -102, 25, 82, 90, 92, 103, 109, 125, 139, 141, 170, 173, 189, 194, 194, 204, 206, 224, 240, 255, 270, 280, 284, 312, 315, 339, 344, 393, 395, 448, 550, 557], "q = (0, 0, 1/2)": [-49, -43, -30, 73, 99, 99, 102, 104, 132, 133, 142, 149, 176, 181, 199, 208, 209, 225, 232, 239, 254, 261, 275, 286, 318, 326, 335, 337, 383, 434, 437, 547, 558], "q = (1/2, 1/2, 0)": [-36, 46, 70, 79, 99, 99, 115, 117, 120, 141, 148, 160, 162, 177, 198, 210, 218, 231, 234, 238, 244, 269, 269, 277, 301, 312, 334, 337, 388, 411, 447, 553, 565], "q = (1, 0, 0)": [52, 63, 69, 90, 100, 111, 119, 136, 149, 150, 150, 162, 165, 179, 186, 204, 204, 225, 234, 246, 247, 262, 281, 287, 289, 309, 336, 343, 368, 432, 440, 547, 559]}, "dispersion_cm-1": {"(ζ, 0, 0)": {"ζ = 0": [-68, 0, 0, 0, 88, 111, 117, 119, 134, 139, 154, 154, 159, 181, 213, 225, 229, 241, 244, 245, 246, 259, 266, 278, 293, 298, 346, 379, 390, 401, 412, 556, 564], "ζ = 1/2*": [44, 57, 64, 80, 102, 109, 111, 122, 128, 137, 149, 161, 162, 164, 205, 215, 223, 228, 233, 245, 254, 264, 275, 277, 295, 317, 330, 348, 378, 418, 433, 552, 562], "ζ = 1": [52, 63, 69, 90, 100, 111, 119, 136, 149, 150, 150, 162, 165, 179, 186, 204, 204, 225, 234, 246, 247, 262, 281, 287, 289, 309, 336, 343, 368, 432, 440, 547, 559]}, "(0, ζ, 0)": {"ζ = 0": [-68, 0, 0, 0, 88, 111, 117, 119, 134, 139, 154, 154, 159, 181, 213, 225, 229, 241, 244, 245, 246, 259, 266, 278, 293, 298, 346, 379, 390, 401, 412, 556, 564], "ζ = 1/4*": [-72, 21, 31, 62, 84, 110, 121, 123, 136, 136, 150, 156, 161, 184, 207, 214, 224, 236, 239, 242, 248, 254, 276, 279, 296, 297, 347, 355, 385, 415, 425, 556, 564], "ζ = 1/2*": [-46, 38, 57, 68, 101, 106, 111, 119, 138, 142, 153, 159, 159, 180, 206, 215, 217, 228, 232, 236, 247, 254, 279, 282, 291, 305, 337, 346, 376, 421, 444, 553, 564], "ζ = 1": [52, 63, 69, 90, 100, 111, 119, 136, 149, 150, 150, 162, 165, 179, 186, 204, 204, 225, 234, 246, 247, 262, 281, 287, 289, 309, 336, 343, 368, 432, 440, 547, 559]}, "(0, 0, ζ)": {"ζ = 0": [-68, 0, 0, 0, 88, 111, 117, 119, 134, 139, 154, 154, 159, 181, 213, 225, 229, 241, 244, 245, 246, 259, 266, 278, 293, 298, 346, 379, 390, 401, 412, 556, 564], "ζ = 1/4*": [-70, 35, 57, 69, 82, 89, 119, 129, 133, 142, 151, 154, 159, 183, 199, 209, 222, 231, 234, 245, 254, 263, 268, 274, 301, 320, 340, 348, 388, 419, 428, 550, 561], "ζ = 1/3*": [-75, 18, 61, 63, 94, 97, 110, 119, 135, 142, 146, 152, 167, 189, 190, 209, 209, 230, 235, 240, 253, 260, 272, 280, 308, 329, 335, 341, 384, 427, 433, 548, 560], "ζ = 1/2": [-49, -43, -30, 73, 99, 99, 102, 104, 132, 133, 142, 149, 176, 181, 199, 208, 209, 225, 232, 239, 254, 261, 275, 286, 318, 326, 335, 337, 383, 434, 437, 547, 558]}}, "density_of_states": {"bin_width_cm-1": 40, "percent_of_modes": [1, 6, 12, 12, 11, 12, 12, 8, 6, 4, 4, 2, 0, 5, 1], "percent_imaginary": 3.8}, "mean_frequency_cm-1": null, "zero_point_energy_meV_per_atom": null, "vibrational_entropy_J_per_K_mol_atoms": null, "isochoric_heat_capacity_J_per_K_mol_atoms": null}, "structure": {"cell": {"a": 9.177, "b": 6.98, "c": 4.508, "beta": 108.31}, "sites": [["In", "4i", 0.3348, 0, 0.6362], ["Ga", "2a", 0, 0, 0], ["F", "4i", 0.1273, 0, 0.7552], ["F", "4i", 0.4124, 0, 0.2021], ["F", "8j", 0.1371, 0.1885, 0.2594]], "relaxed_in": "r²SCAN", "starting_structure": "a calculated one from the Alexandria database"}, "ground_state": {"method": "r²SCAN", "program": "our DFT code", "energy_above_hull_meV_per_atom": 96, "magnetic_order": "none"}, "notes_on_the_results": {"notes": ["For the interpolation, each force constant is shared among its pair's periodic images, with weights that fall as the seventh power of their distance, and the shares are then adjusted to meet Born and Huang's conditions of rotational invariance and zero stress. That leaves the modes at the superlattice's own wavevectors as they were calculated.", "The imaginary modes weren't calculated again with more k-points, although too few can make one where the bands are steep.", "There are imaginary modes at 5 of the 6 wavevectors that were calculated. The lowest calculated mode is 162i cm⁻¹ at q = (1, 0, 1/2). It has 95% of its kinetic energy on F. F moves furthest. So the crystal, as calculated, would distort at 0 K, unless zero-point motion prevents it. Heat can make such a structure stable, which harmonic phonons can't show.", "The sums over the modes don't count as values, since they need every mode to be real. With every imaginary mode, which is 3.8% of all, taken as a real one of the same size, the sums over the zone give a mean frequency of 231 cm⁻¹, a zero-point energy of 43.0 meV per atom, and at 298 K an entropy of 28.4 and a heat capacity of 22.0 J/(K·mol of atoms). The lowest gap in the spectrum runs from 448 to 545 cm⁻¹.", "It's calculated as a metal, without LO–TO splitting, so if the real crystal has a gap, the top of each band of modes may be too low.", "The dispersion's lines are in the reciprocal axes of the conventional cell, and run from Γ up to the wave that doubles the primitive cell. A point with * is interpolated, which is least sure for the lowest branches, and can make a real mode imaginary, or an imaginary one real. On a superlattice under 10 Å across, a low mode with * can be off by half or more, as one was in our test of HfVGe.", "The remaining notes are on the crystal's structure and ground state.", "The ground state's Fermi level lies about 2.1 eV above a gap of about 3.5 eV, with 1 electron between them for every 11 atoms.", "In our runs, under 1% of the halogen-rich crystals that began from a measured structure were metals without moments. So the real crystal may distort, split its valences or take moments, and have a gap, though HSE06 seldom opened one in such a metal's own structure."]}, "run_times": {"this_property": ["Our DFT code, r²SCAN single point, 92 runs: from 8 s (11 atoms, 480 k-points) to 84 s (22 atoms, 240 k-points) on 16 vCPUs, summing to 42 min.", "phonopy, phonon spectrum and thermal properties from given force constants (11 atoms): 2 s on 4 vCPUs (AMD EPYC).", "phonopy, phonon spectrum and thermal properties from given force constants (11 atoms): 3 s on 1 vCPU (Intel Xeon).", "phonopy, phonon density of states from given force constants (11 atoms): 1 s on 1 vCPU (Intel Xeon).", "phonopy, phonon dispersion from given force constants (11 atoms): 1 s on 1 vCPU (Intel Xeon).", "Together these used 11 vCPU-hours."]}}